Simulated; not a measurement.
{"formula": "MnCo3Zn2", "space_group": "Cmmm", "property": "electric field gradients and quadrupole couplings", "method": {"name": "r²SCAN", "program": "dft", "known_error": "In our tests on 74 crystals, none a known magnet or with a U, 83 quadrupole couplings lay typically 10% from the measured ones, but small ones can be far off, and in four salts with nearly degenerate d orbitals Fe's Mössbauer splittings were mostly 1.6 to 3 times too large."}, "notes": ["The gradients are for atoms at rest. Vzz is the tensor's principal value of largest size. A coupling is the size of eQVzz/h, for the isotope's tabulated quadrupole moment Q (Stone, IAEA, INDC(NDS)-0833, 2021). A site's number counts its element's sites in the structure's order.", "The gradients are those of the magnetic state, whose order, uneven filling of the orbitals or slight distortion can give a site a gradient or an asymmetry that the structure's symmetry forbids. Where it makes a site's atoms differ, the largest is given. An NQR line leaves out the hyperfine field of that order, which would split it.", "The remaining notes are on the crystal's structure and ground state.", "r²SCAN puts the magnetic metals Cr, Fe and Co too low in energy beside many of their compounds, so one that has been made can seem unstable, most of all where that element is among its competing phases.", "r²SCAN can give a metal moments that are too large, or that the real one lacks, and can choose the wrong order."], "caution": "Some of these results are doubtful; see the notes after them.", "values": {"sites": {"Mn": {"Vzz_1e21_V_per_m2": 0.47, "asymmetry": 0.22, "isotope": "55Mn", "quadrupole_coupling_size_MHz": 3.72, "highest_NQR_line_MHz": 1.11}, "Co1": {"Vzz_1e21_V_per_m2": -6.24, "asymmetry": 0.49, "Vzz_axis": "along b", "isotope": "59Co", "quadrupole_coupling_size_MHz": 63.3, "highest_NQR_line_MHz": 13.2}, "Co2": {"Vzz_1e21_V_per_m2": 4.72, "asymmetry": 0.6, "Vzz_axis": "at 27° to its shortest bond (to Zn)", "isotope": "59Co", "quadrupole_coupling_size_MHz": 47.9, "highest_NQR_line_MHz": 9.88}, "Zn1": {"Vzz_1e21_V_per_m2": 2.12, "asymmetry": 0.02, "isotope": "67Zn", "quadrupole_coupling_size_MHz": 6.24, "highest_NQR_line_MHz": 1.87}, "Zn2": {"Vzz_1e21_V_per_m2": 2.13, "asymmetry": 0.46, "isotope": "67Zn", "quadrupole_coupling_size_MHz": 6.27, "highest_NQR_line_MHz": 1.81}, "Zn3": {"Vzz_1e21_V_per_m2": -1.32, "asymmetry": 0.21, "isotope": "67Zn", "quadrupole_coupling_size_MHz": 3.89, "highest_NQR_line_MHz": 1.16}}}, "structure": {"cell": {"a": 4.141, "b": 12.408, "c": 5.54}, "sites": [["Mn", "4i", 0, 0.1651, 0], ["Co", "4k", 0, 0, 0.2589], ["Co", "8n", 0, 0.3325, 0.2482], ["Zn", "2b", 0.5, 0, 0], ["Zn", "2c", 0.5, 0, 0.5], ["Zn", "4j", 0, 0.1678, 0.5]], "relaxed_in": "r²SCAN", "starting_structure": "a calculated one from the Alexandria database"}, "ground_state": {"method": "r²SCAN", "program": "dft", "energy_above_hull_meV_per_atom": 139, "magnetic_order": "ferromagnetic"}, "notes_on_the_results": {"notes": ["By Löwdin's projections, Co1's d orbitals hold 7.96 electrons, and dxy + dx²−y² − (dxz + dyz)/2 − dz² is −0.22, with z along the axis of Vzz; Co2's d orbitals hold 7.95 electrons, and dxy + dx²−y² − (dxz + dyz)/2 − dz² is +0.14, with z along the axis of Vzz. These counts move charge from anions to cations, so they compare only between sites with like neighbours, and to about 0.03 electron. A positive imbalance makes Vzz more positive, but uneven p orbitals, which aren't counted, often outweigh it.", "At Mn, Zn1, Zn2 and Zn3, a coarser mesh of k-points may change the gradient by up to a quarter, or by 0.04 × 10²¹ V/m² where it is small."]}, "run_times": {"this_property": ["r²SCAN single point with electric field gradients, 2 runs (12 atoms, spin-polarised): 61 s (576 k-points) and 93 s (1,200 k-points) on 16 vCPUs (Intel Xeon).", "r²SCAN single point (12 atoms, 576 k-points, spin-polarised): 72 s on 16 vCPUs (Intel Xeon).", "Together these used 60 vCPU-minutes."]}}